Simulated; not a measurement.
{"formula": "Zr2MnFe3", "space_group": "R-3m", "property": "magnetic ground state among collinear orders", "method": {"name": "r²SCAN", "program": "dft", "known_error": "On metals of V to Ni other than oxides and halides in our tests, it told rightly whether a magnet has a net moment or is an antiferromagnet in 82 of 96, made strong magnets' net moments 14% too large on average, and gave moments to 13 of 22 that have no magnetic order. Its competing phases and elements may have used any of our builds. Put on one zero, their energies agreed within 0.13 meV per atom in nine of ten, but about one magnetic run in fifty ended in another state."}, "notes": ["The moments are spins alone, and a site's is that within a sphere whose radius is about 0.4 of its atom's shortest bond.", "The polarisation is averaged over about 0.1 eV.", "Moments that are too large can reverse the polarisation's sign, as they do in iron.", "r²SCAN puts the magnetic metals Cr, Fe and Co too low in energy beside many of their compounds, so one that has been made can seem unstable, most of all where that element is among its competing phases.", "In our tests r²SCAN made most magnetic metals' net moments too large, a few by over half. A weak moment can be several times too large, and even a large one may not be real."], "caution": "Some of these results are doubtful; see the notes after them.", "structure": {"cell": {"a": 5.002, "c": 12.563}, "sites": [["Zr", "6c", 0, 0, 0.3756], ["Mn", "3a", 0, 0, 0], ["Fe", "9d", 0.5, 0, 0.5]], "relaxed_in": "r²SCAN", "starting_structure": "a calculated one from the Materials Project"}, "values": {"magnetic_order": "ferrimagnetic", "kind_of_order_is_decided_in_this_method": true, "net_moment_μB_per_formula_unit": 7.1, "magnetisation_T": 0.91, "site_moments_μB": {"Zr": -0.8, "Mn": 2.88, "Fe": 2.45}, "spin_polarisation_at_fermi_level_percent": 14, "list_of_orders": [{"order": "parallel spins on Mn and Fe with Zr opposed", "energy_meV_per_magnetic_atom": 0}, {"order": "spins opposed in none of the Fe–Fe pairs at 2.50 Å and half of the Fe–Mn pairs at 2.54 Å", "energy_meV_per_magnetic_atom": 90}, {"order": "spins opposed in 1/3 of the Fe–Fe pairs at 2.50 Å and 1/6 of the Fe–Mn pairs at 2.54 Å", "energy_meV_per_magnetic_atom": 155}, {"order": "Fe opposed to Mn (spins opposed in none of the Fe–Fe pairs at 2.50 Å and all of the Fe–Mn pairs at 2.54 Å)", "energy_meV_per_magnetic_atom": 214}]}, "ground_state": {"method": "r²SCAN", "program": "dft", "energy_above_hull_meV_per_atom": 5}, "notes_on_the_results": {"notes": ["By their coarse meshes of k-points, the list's energies can be several meV off.", "This is the lowest state found from 11 collinear starts. The list's distances and energies, per Mn or Fe atom, are from rougher runs with fewer k-points, on the structure relaxed from parallel spins. With the two compared states relaxed and with the full k-points, the best other state whose large spins aren't parallel lies 88 meV per Mn or Fe atom higher. The list leaves out further states, from +253 up."]}}